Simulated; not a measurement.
{"material": "amorphous Hf₃₈Al₃₆Zr₂₆ oxide", "family": "amorphous high-κ oxides", "design": {"base": "Zr", "second": "Hf", "second_percent": 38, "third": "Al", "third_percent": 36, "fourth": null, "fourth_percent": 0, "nitrogen": 0}, "nominal_atomic_percent": {"Al": 12.77, "Hf": 13.48, "O": 64.54, "Zr": 9.22}, "method": "One cell of this glass, which learned potentials quenched from the melt and DFT then relaxed. One cell's values scatter about the glass's. Springs kept the hot anions from pairing. So fast a quench leaves more disorder than a real glass has, and the composition may really crystallise or unmix. VASP then calculated the cells in r²SCAN+rVV10 at one k-point, without spin. A cell counts as relaxed if no force is over 0.15 eV/Å. A learned potential proposes how the ions follow a strain or a field, and directions in which it slides are pinned. That can leave one cell's modulus a fifth too high. The moduli are Voigt's averages, an upper bound. Neighbours are counted within 1.32 times the cation's usual distance to its three nearest anions, and their means are over the cations. The mean bond length averages each kind of bond's median. The formation energy is from the elements' crystals and molecules, whose runs had their own cutoff and k-meshes, with no correction. The electrons' responses are plain r²SCAN's. The spectrum is of independent electrons on a finer mesh, with the empty bands raised by HSE06's shift. Tauc's line is fitted where α is 30,000 to 200,000 per cm, and no gap is given where it ends well below the cells' lowest transitions. The index is at 633 nm, from ε∞ in a finite field, with that spectrum's dispersion.", "check_against_measurements": {"summary": "Against measurements on dense films and bulk glasses of oxides and oxynitrides, this method's mean error, and its root-mean-square error in a change, were: density 1% low and 5% (45 cases); Young's modulus 18% low and 21% (29 cases); index 1% high and 3% (34 cases); dielectric constant κ 3% low and 37% (76 cases); Tauc gap 13% low and 23% (31 cases, and 1 with no value). Over amorphous materials of all sorts, they were 1% high and 2% for 50 bond lengths, and 1% high and 13% for 53 coordination numbers. No formation energy or thermal conductivity was compared.", "properties": {"density": {"bar": "met", "least_change_taken_as_resolved": "12%"}, "Young's modulus": {"bar": "missed, with an error in a change of 21% (23% among films), against a bar of 11% and 64% for predicting no change", "least_change_taken_as_resolved": "26%"}, "refractive index": {"bar": "missed, with an error in a change of 4.1% among films, against a bar of 3.5% and 19% for predicting no change", "least_change_taken_as_resolved": "7%"}, "dielectric constant κ": {"bar": "missed, with an error in a change of 37% (45% among films), against a bar of 15% and 90% for predicting no change", "least_change_taken_as_resolved": "57%"}, "Tauc gap": {"bar": "missed, with an error in a change of 23%, against a bar of 9% and 39% for predicting no change", "least_change_taken_as_resolved": "26%"}, "mean bond length": {"bar": "missed, with an error in a change of 2.7% among films, against a bar of 2% and 22% for predicting no change", "least_change_taken_as_resolved": "4%"}, "mean coordination number": {"bar": "missed, with an error in a change of 13% (15% among films), against a bar of 10% and 69% for predicting no change", "least_change_taken_as_resolved": "17%"}}}, "atoms_in_the_cell": {"Al": 12, "Hf": 13, "O": 62, "Zr": 9}, "density_g_per_cm3": 6.336, "youngs_modulus_gpa": 138.519, "mean_coordination": 5.588, "mean_bond_length_angstrom": 2.017, "formation_energy_ev_per_atom": -3.527, "static_dielectric_constant": 17.447, "refractive_index": 1.984, "tauc_gap_ev": 5.446, "bulk_modulus_gpa": 121.646, "shear_modulus_gpa": 52.861, "electronic_dielectric_constant": 3.831, "hse06_gap_between_levels_at_gamma_ev": 5.361, "failures": [], "structure_from_the_learned_potential": {"cubic_cell_side_angstrom": 10.54, "positions_angstrom": {"Al": [[8.465, 8.429, 9.357], [0.83, 8.8, 9.496], [9.828, 10.068, 6.401], [4.782, 6.569, 2.234], [2.134, 5.008, 6.223], [0.847, 7.096, 5.772], [2.466, 6.045, 0.563], [2.073, 3.176, 10.043], [2.871, 8.719, 2.537], [1.54, 3.961, 2.54], [9.518, 0.503, 0.384], [5.979, 6.308, 8.733]], "Hf": [[9.808, 4.769, 4.706], [3.981, 1.566, 8.367], [7.172, 5.001, 3.093], [0.156, 5.819, 8.97], [5.293, 3.713, 0.424], [6.398, 9.632, 6.222], [10.206, 6.856, 1.653], [9.547, 1.872, 3.653], [3.739, 2.776, 5.428], [3.912, 8.538, 9.817], [0.109, 9.643, 3.478], [5.28, 0.38, 0.695], [6.132, 1.61, 3.549]], "O": [[9.279, 0.38, 2.125], [4.87, 2.145, 1.828], [4.399, 6.874, 9.019], [5.725, 3.142, 4.891], [3.414, 0.983, 6.534], [5.757, 8.96, 0.327], [6.558, 7.711, 5.336], [9.143, 8.338, 2.876], [1.912, 1.916, 8.795], [1.028, 7.203, 10.422], [6.072, 0.417, 7.717], [9.485, 0.222, 4.796], [8.73, 7.772, 0.442], [9.669, 5.302, 0.239], [4.51, 8.939, 6.25], [1.226, 6.076, 7.289], [9.06, 5.727, 2.995], [10.383, 3.718, 8.678], [6.067, 5.853, 7.012], [3.795, 5.049, 5.77], [1.916, 2.775, 1.223], [9.677, 6.6, 5.712], [7.113, 4.165, 1.271], [1.147, 5.513, 4.819], [8.186, 10.091, 10.013], [0.37, 10.149, 10.452], [7.769, 4.975, 5.224], [4.155, 0.01, 9.57], [1.938, 3.293, 6.439], [6.361, 4.799, 9.529], [0.392, 8.799, 5.448], [8.344, 9.041, 6.728], [1.895, 4.917, 9.837], [9.852, 2.924, 5.565], [2.702, 3.234, 3.67], [4.821, 3.059, 7.269], [7.69, 3.055, 7.975], [9.277, 0.851, 7.573], [4.079, 7.733, 3.402], [3.49, 10.22, 1.622], [3.829, 3.06, 9.801], [6.546, 6.944, 2.037], [6.56, 0.013, 2.225], [4.128, 5.245, 1.149], [0.942, 0.265, 6.739], [4.194, 1.215, 4.134], [1.426, 5.6, 1.943], [1.123, 8.232, 2.386], [2.588, 7.549, 5.709], [2.347, 9.821, 3.965], [8.716, 5.618, 8.246], [7.08, 7.697, 8.544], [8.909, 2.077, 10.282], [2.328, 8.886, 8.595], [7.786, 2.851, 3.385], [5.336, 5.571, 3.671], [10.022, 8.052, 8.574], [6.774, 0.366, 4.876], [6.114, 1.851, 10.066], [3.387, 7.598, 1.026], [0.858, 1.055, 3.171], [10.48, 3.591, 3.126]], "Zr": [[6.513, 3.916, 6.619], [0.385, 2.225, 7.37], [7.637, 1.152, 8.712], [8.405, 4.07, 9.832], [7.979, 6.92, 6.647], [7.452, 8.701, 1.747], [2.515, 9.637, 6.035], [4.563, 6.922, 5.282], [2.772, 1.325, 2.696]]}}, "structure_relaxed_by_dft": {"cubic_cell_side_angstrom": 10.531, "positions_angstrom": {"Al": [[8.449, 8.425, 9.356], [0.83, 8.805, 9.463], [9.824, 10.059, 6.404], [4.781, 6.562, 2.238], [2.148, 4.999, 6.218], [0.855, 7.08, 5.763], [2.466, 6.048, 0.564], [2.042, 3.182, 10.023], [2.874, 8.714, 2.553], [1.538, 3.961, 2.542], [9.498, 0.506, 0.39], [5.961, 6.308, 8.72]], "Hf": [[9.806, 4.764, 4.701], [3.983, 1.578, 8.371], [7.172, 4.996, 3.087], [0.16, 5.827, 8.963], [5.28, 3.714, 0.409], [6.398, 9.62, 6.202], [10.199, 6.856, 1.652], [9.536, 1.864, 3.652], [3.742, 2.761, 5.428], [3.901, 8.536, 9.826], [0.118, 9.629, 3.494], [5.281, 0.381, 0.688], [6.119, 1.615, 3.538]], "O": [[9.266, 0.367, 2.131], [4.876, 2.146, 1.818], [4.383, 6.864, 9.037], [5.722, 3.133, 4.892], [3.426, 0.971, 6.537], [5.739, 8.944, 0.318], [6.567, 7.713, 5.309], [9.142, 8.325, 2.88], [1.907, 1.916, 8.782], [1.04, 7.218, 10.405], [6.068, 0.391, 7.716], [9.485, 0.215, 4.801], [8.723, 7.774, 0.445], [9.655, 5.323, 0.23], [4.516, 8.912, 6.26], [1.227, 6.059, 7.278], [9.064, 5.71, 2.985], [10.379, 3.716, 8.702], [6.048, 5.872, 6.994], [3.81, 5.024, 5.771], [1.905, 2.78, 1.221], [9.676, 6.595, 5.697], [7.095, 4.162, 1.26], [1.157, 5.496, 4.809], [8.16, 10.088, 10.019], [0.353, 10.152, 10.414], [7.762, 4.972, 5.208], [4.138, 0.015, 9.572], [1.947, 3.286, 6.437], [6.348, 4.791, 9.496], [0.407, 8.788, 5.478], [8.337, 9.036, 6.722], [1.886, 4.928, 9.834], [9.847, 2.919, 5.566], [2.696, 3.224, 3.669], [4.828, 3.053, 7.269], [7.69, 3.049, 7.959], [9.266, 0.842, 7.569], [4.091, 7.731, 3.404], [3.497, 10.205, 1.623], [3.802, 3.082, 9.785], [6.546, 6.935, 2.041], [6.55, 0.008, 2.227], [4.121, 5.244, 1.153], [0.942, 0.279, 6.735], [4.191, 1.207, 4.124], [1.418, 5.597, 1.938], [1.13, 8.225, 2.388], [2.598, 7.52, 5.699], [2.346, 9.811, 3.973], [8.711, 5.612, 8.22], [7.073, 7.688, 8.536], [8.879, 2.07, 10.285], [2.324, 8.886, 8.545], [7.777, 2.849, 3.373], [5.33, 5.555, 3.667], [10.005, 8.045, 8.568], [6.784, 0.385, 4.873], [6.075, 1.862, 10.024], [3.38, 7.593, 1.041], [0.851, 1.046, 3.156], [10.474, 3.577, 3.13]], "Zr": [[6.507, 3.929, 6.615], [0.38, 2.22, 7.364], [7.623, 1.152, 8.696], [8.401, 4.072, 9.821], [7.979, 6.92, 6.632], [7.447, 8.699, 1.764], [2.521, 9.612, 6.075], [4.574, 6.902, 5.279], [2.765, 1.321, 2.687]]}}, "run_times": ["melt and quench on the learned potential PET-MAD-S 1.6 (with VASP's single points, to correct its pressure), 6 runs (96 to 104 atoms): 3,012 to 6,891 s each on 4 vCPUs (AMD EPYC, Intel Xeon).", "r²SCAN+rVV10 relaxation in VASP, 6 runs (96 to 104 atoms): 223 to 535 s each on 16 vCPUs (AMD EPYC, Intel Xeon).", "r²SCAN response to a field in VASP, 4 runs (96 to 104 atoms): 788 to 1,906 s each on 16 vCPUs (AMD EPYC).", "r²SCAN+rVV10 force constants in VASP, 4 runs (96 to 104 atoms): 300 to 639 s each on 16 vCPUs (AMD EPYC).", "r²SCAN+rVV10 elastic constants in VASP, 6 runs (96 to 104 atoms): 553 to 1,159 s each on 16 vCPUs (AMD EPYC, Intel Xeon).", "HSE06 levels in VASP, 4 runs (96 to 104 atoms): 114 to 300 s each on 16 vCPUs (AMD EPYC, Intel Xeon).", "r²SCAN optical spectrum in VASP, 4 runs (96 to 104 atoms): 353 to 819 s each on 16 vCPUs (AMD EPYC)."]}